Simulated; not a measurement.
{"formula": "TlPO4·H2O", "space_group": "P-1", "property": "refractive index and optical absorption", "method": {"name": "r²SCAN by independent particles, moved to HSE06's gap, without excitons, local fields, phonons or spin–orbit coupling", "program": "dft", "known_error": "In our tests on 54 crystals with direct gaps over 1.2 eV, it missed the refractive index measured below the gap by 3% on average, while Abbe numbers were about a quarter too high, and absorption near the edge was often only half the measured."}, "notes": ["If p, d or f levels of Tl form a band edge, spin–orbit coupling mixes them, which can brighten a weak or forbidden transition, though not one that parity forbids, and can shrink the spread between polarisations.", "The onsets share the error of HSE06's gap. In our tests on 150 semiconductors to which it gave 1 to 4 eV, HSE06 missed the measured gap by 0.3 eV on average, and was up to about 1 eV too narrow in ionic ones.", "The remaining notes are on the crystal's structure and ground state.", "The gap in r²SCAN is typically 20 to 30% too narrow, by our tests."], "structure": {"cell": {"a": 5.526, "b": 5.634, "c": 6.636, "alpha": 97.81, "beta": 95.11, "gamma": 106.72}, "sites": [["Tl", "2i", 0.1402, 0.2452, 0.2297], ["H", "2i", 0.42, 0.8696, 0.7851], ["H", "2i", 0.4161, 0.8683, 0.2697], ["P", "2i", 0.2303, 0.3718, 0.7483], ["O", "2i", 0.0584, 0.27, 0.543], ["O", "2i", 0.1467, 0.1644, 0.8856], ["O", "2i", 0.1902, 0.6183, 0.8515], ["O", "2i", 0.4358, 0.0495, 0.2835], ["O", "2i", 0.485, 0.5854, 0.2683]], "relaxed_in": "r²SCAN", "starting_structure": "a guess, made by putting other elements into another crystal's structure, and relaxing or resizing it with learned potentials"}, "values": {"refractive_index_at_long_wavelengths": 1.79, "electronic_permittivity": 3.2, "refractive_index_at_589_nm": 1.82, "refractive_index_at_589_nm_by_polarisation": {"nearly perpendicular to the ac plane": 1.8, "at 13° from a": 1.83, "at 9° from c": 1.84}, "birefringence_at_long_wavelengths": 0.035, "birefringence_at_589_nm": 0.044, "abbe_number": 30, "onset_of_direct_absorption_at_1_per_μm_eV": 4.24, "onset_above_band_gap_eV": 0.68, "onset_of_direct_absorption_at_10_per_μm_eV": 4.8, "direct_absorption_at_589_nm_per_μm": 0, "efficiency_of_an_ideal_solar_cell_0.5_μm_thick_by_direct_absorption_percent": 0.1}, "ground_state": {"method": "r²SCAN", "program": "dft", "energy_above_hull_meV_per_atom": 0, "magnetic_order": "none"}, "notes_on_the_results": {"notes": ["Every transition is moved up by 1.16 eV, which makes the least direct gap 3.71 eV, as in HSE06. The band gap in HSE06 is 3.56 eV, and without phonons nothing is absorbed between the two.", "The transition across r²SCAN's least direct gap, at Γ, is weak: its Kane energy 2|p|²/m is 0.09 eV, as a mean over polarisations. The first transition at that point whose mean Kane energy is 1 eV or more lies 1.35 eV higher.", "Direct absorption that is under 1 per μm, but can still matter in a thick piece, begins at the least direct gap of 3.71 eV.", "Some polarisation reaches 1 per μm at 4.03 eV, and at 4.40 eV all of them do, a spread of 0.37 eV. The first polarisation lies at 28° from c and the last at 27° from a, 66° apart.", "Up to 11 eV, the mean ε₂, smoothed by 0.1 eV, has peaks of 2.7 at 5.6 eV and 1.8 at 6.6 eV."]}, "run_times": {"this_property": ["HSE06 single point with band energies (18 atoms, 48 k-points, bands at 6 k-points): 23 s on 16 vCPUs (Intel Xeon).", "r²SCAN single point with independent-particle optics (18 atoms, 100 k-points, 97 bands, k·p interpolation between the k-points): 15 s on 16 vCPUs (AMD EPYC).", "r²SCAN single point with independent-particle optics (18 atoms, 100 k-points, 1 k-point for the optics, 27 empty bands): 5 s on 16 vCPUs (AMD EPYC).", "Together these used 11 vCPU-minutes."]}}